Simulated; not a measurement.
{"series": "Wet etching by peracetic acid, as an oxidant, with 3 further water molecules: MF–H with two M′H₃ groups", "what_changes": "the elements M and M′", "about": "These values are gathered from the members' own records, and the series may have further members that aren't given here. A pair of members is compared in the methods that have both. The methods disagree on it if two put it in opposite orders, each by more than any stated margin, and it's otherwise too close to tell if one is within that margin. Signs are counted likewise. A percentage is null where the mean size is within the margin. Agreement between methods doesn't show that they're right.", "quantities": [{"quantity": "the free-energy barrier at 25 °C, in kJ/mol, as the largest rise from the separate reactants, their complex or an intermediate", "methods_and_checks": ["Each cluster is a free molecule, whose name gives the bond that breaks after a dash, or as atoms 1 and 2 of its SMILES, and one step's rate isn't a film's etch rate. The functionals' values are def2-TZVPD single points by PySCF 2.15.1, in SMD water unless another continuum is named, on B3LYP-D4's structures, which a learned potential proposed, and with B3LYP-D4's vibrations. Any CCSD(T) is Psi4 1.11's DLPNO, with MP2's correction to the basis limit and ωB97M-V's solvation. The separate reactants are the cluster alone, and the etchant with its waters, each at 1 mol/L but for water, which is pure. Every method's barrier is along the path whose top is the lowest found by ωB97M-V, though it may start from a minimum beside that path, and every method's highest free energy is on that same path, which needn't be the lowest by the other methods. These calculations missed their check against measurements. ωB97M-V's barriers are 13 kJ/mol (17%) off on average for molecules in water, and order 49 of 53 clearly different pairs rightly, but its differences are about as far off as the measured ones are large. Against films' etch rates it's 27 kJ/mol (30%) off for Si, Ge and their compounds, and 44 (54%) too low for metals' oxides. It orders only 24 of 35 clear pairs of films rightly, and wrongly makes nitride faster than silica in dilute HF, and Ge slower than Si in H₂O₂.", "In our oxidations by peroxides, ωB97M-V is on average 14 kJ/mol (about 12% of the barrier) above CCSD(T) at 100 highest saddles whose O–O is over 1.7 Å, by up to 49, but on average level with it at 292 shorter ones. So a barrier with a long O–O is probably too high, and its choice between two mechanisms with unlike O–O lengths is unreliable.", "The products' complex is the lowest oxidised form that was found, which may lie further steps beyond the last saddle."], "members": [{"member": "Si(SiH₃)₂F–H", "note": "Oxidation in several steps.", "ωB97M-V": 87.1, "PBE0-D3(BJ)": 71.3, "r²SCAN-D4": 40.8, "LC-ωPBE-D3(BJ)": 102.2, "ωB97M-V in C-PCM": 103.3}, {"member": "Si(GeH₃)₂F–H", "note": "Oxidation in several steps.", "ωB97M-V": 92.2, "PBE0-D3(BJ)": 76.7, "r²SCAN-D4": 45.3, "LC-ωPBE-D3(BJ)": 106.5, "ωB97M-V in C-PCM": 97.0}, {"member": "Ge(SiH₃)₂F–H", "note": "Oxidation in several steps. Its record lists a doubt.", "ωB97M-V": 125.6, "PBE0-D3(BJ)": 99.8, "r²SCAN-D4": 60.9, "LC-ωPBE-D3(BJ)": 148.8, "ωB97M-V in C-PCM": 130.8}, {"member": "Ge(GeH₃)₂F–H", "note": "Oxidation in several steps. Its record lists a doubt.", "ωB97M-V": 124.8, "PBE0-D3(BJ)": 99.1, "r²SCAN-D4": 61.1, "LC-ωPBE-D3(BJ)": 147.1, "ωB97M-V in C-PCM": 130.9}], "agreement": {"margin": 4.0, "all methods": {"on_each_member's_sign": {"agree": 4, "disagree": 0}, "on_each_pair's_order": {"agree": 4, "disagree": 1, "too_close_to_tell": 1}}, "PBE0-D3(BJ) against ωB97M-V": {"on_each_member's_sign": {"agree": 4, "disagree": 0}, "on_each_pair's_order": {"agree": 5, "disagree": 0, "too_close_to_tell": 1}, "mean_difference": -20.7, "mean_absolute_difference_as_percent_of_the_mean_size": 19.3, "mean_absolute_difference_in_changes_between_members_as_percent_of_their_mean_size": 27.5}, "r²SCAN-D4 against ωB97M-V": {"on_each_member's_sign": {"agree": 4, "disagree": 0}, "on_each_pair's_order": {"agree": 5, "disagree": 0, "too_close_to_tell": 1}, "mean_difference": -55.4, "mean_absolute_difference_as_percent_of_the_mean_size": 51.6, "mean_absolute_difference_in_changes_between_members_as_percent_of_their_mean_size": 48.6}, "LC-ωPBE-D3(BJ) against ωB97M-V": {"on_each_member's_sign": {"agree": 4, "disagree": 0}, "on_each_pair's_order": {"agree": 5, "disagree": 0, "too_close_to_tell": 1}, "mean_difference": 18.7, "mean_absolute_difference_as_percent_of_the_mean_size": 17.4, "mean_absolute_difference_in_changes_between_members_as_percent_of_their_mean_size": 22.9}, "ωB97M-V in C-PCM against ωB97M-V": {"on_each_member's_sign": {"agree": 4, "disagree": 0}, "on_each_pair's_order": {"agree": 4, "disagree": 1, "too_close_to_tell": 1}, "mean_difference": 8.08, "mean_absolute_difference_as_percent_of_the_mean_size": 7.5, "mean_absolute_difference_in_changes_between_members_as_percent_of_their_mean_size": 23.7}}}, {"quantity": "the path's highest free energy above the separate reactants at 25 °C, in kJ/mol", "methods_and_checks": ["Each cluster is a free molecule, whose name gives the bond that breaks after a dash, or as atoms 1 and 2 of its SMILES, and one step's rate isn't a film's etch rate. The functionals' values are def2-TZVPD single points by PySCF 2.15.1, in SMD water unless another continuum is named, on B3LYP-D4's structures, which a learned potential proposed, and with B3LYP-D4's vibrations. Any CCSD(T) is Psi4 1.11's DLPNO, with MP2's correction to the basis limit and ωB97M-V's solvation. The separate reactants are the cluster alone, and the etchant with its waters, each at 1 mol/L but for water, which is pure. Every method's barrier is along the path whose top is the lowest found by ωB97M-V, though it may start from a minimum beside that path, and every method's highest free energy is on that same path, which needn't be the lowest by the other methods. These calculations missed their check against measurements. ωB97M-V's barriers are 13 kJ/mol (17%) off on average for molecules in water, and order 49 of 53 clearly different pairs rightly, but its differences are about as far off as the measured ones are large. Against films' etch rates it's 27 kJ/mol (30%) off for Si, Ge and their compounds, and 44 (54%) too low for metals' oxides. It orders only 24 of 35 clear pairs of films rightly, and wrongly makes nitride faster than silica in dilute HF, and Ge slower than Si in H₂O₂.", "In our oxidations by peroxides, ωB97M-V is on average 14 kJ/mol (about 12% of the barrier) above CCSD(T) at 100 highest saddles whose O–O is over 1.7 Å, by up to 49, but on average level with it at 292 shorter ones. So a barrier with a long O–O is probably too high, and its choice between two mechanisms with unlike O–O lengths is unreliable.", "The products' complex is the lowest oxidised form that was found, which may lie further steps beyond the last saddle."], "members": [{"member": "Si(SiH₃)₂F–H", "ωB97M-V": 87.1, "PBE0-D3(BJ)": 71.3, "r²SCAN-D4": 40.8, "LC-ωPBE-D3(BJ)": 102.2, "ωB97M-V in C-PCM": 103.3}, {"member": "Si(GeH₃)₂F–H", "ωB97M-V": 92.2, "PBE0-D3(BJ)": 76.7, "r²SCAN-D4": 45.3, "LC-ωPBE-D3(BJ)": 106.5, "ωB97M-V in C-PCM": 97.0}, {"member": "Ge(SiH₃)₂F–H", "ωB97M-V": 125.6, "PBE0-D3(BJ)": 99.8, "r²SCAN-D4": 60.9, "LC-ωPBE-D3(BJ)": 148.8, "ωB97M-V in C-PCM": 130.8}, {"member": "Ge(GeH₃)₂F–H", "ωB97M-V": 124.8, "PBE0-D3(BJ)": 99.1, "r²SCAN-D4": 61.1, "LC-ωPBE-D3(BJ)": 147.1, "ωB97M-V in C-PCM": 130.9}], "agreement": {"margin": 4.0, "all methods": {"on_each_member's_sign": {"agree": 4, "disagree": 0}, "on_each_pair's_order": {"agree": 4, "disagree": 1, "too_close_to_tell": 1}}, "PBE0-D3(BJ) against ωB97M-V": {"on_each_member's_sign": {"agree": 4, "disagree": 0}, "on_each_pair's_order": {"agree": 5, "disagree": 0, "too_close_to_tell": 1}, "mean_difference": -20.7, "mean_absolute_difference_as_percent_of_the_mean_size": 19.3, "mean_absolute_difference_in_changes_between_members_as_percent_of_their_mean_size": 27.5}, "r²SCAN-D4 against ωB97M-V": {"on_each_member's_sign": {"agree": 4, "disagree": 0}, "on_each_pair's_order": {"agree": 5, "disagree": 0, "too_close_to_tell": 1}, "mean_difference": -55.4, "mean_absolute_difference_as_percent_of_the_mean_size": 51.6, "mean_absolute_difference_in_changes_between_members_as_percent_of_their_mean_size": 48.6}, "LC-ωPBE-D3(BJ) against ωB97M-V": {"on_each_member's_sign": {"agree": 4, "disagree": 0}, "on_each_pair's_order": {"agree": 5, "disagree": 0, "too_close_to_tell": 1}, "mean_difference": 18.7, "mean_absolute_difference_as_percent_of_the_mean_size": 17.4, "mean_absolute_difference_in_changes_between_members_as_percent_of_their_mean_size": 22.9}, "ωB97M-V in C-PCM against ωB97M-V": {"on_each_member's_sign": {"agree": 4, "disagree": 0}, "on_each_pair's_order": {"agree": 4, "disagree": 1, "too_close_to_tell": 1}, "mean_difference": 8.08, "mean_absolute_difference_as_percent_of_the_mean_size": 7.5, "mean_absolute_difference_in_changes_between_members_as_percent_of_their_mean_size": 23.7}}}, {"quantity": "the free energy of the whole reaction with the neutral reagent, between separate molecules with no explicit water at 25 °C, in kJ/mol", "methods_and_checks": ["Each cluster is a free molecule, whose name gives the bond that breaks after a dash, or as atoms 1 and 2 of its SMILES, and one step's rate isn't a film's etch rate. The functionals' values are def2-TZVPD single points by PySCF 2.15.1, in SMD water unless another continuum is named, on B3LYP-D4's structures, which a learned potential proposed, and with B3LYP-D4's vibrations. Any CCSD(T) is Psi4 1.11's DLPNO, with MP2's correction to the basis limit and ωB97M-V's solvation. The separate reactants are the cluster alone, and the etchant with its waters, each at 1 mol/L but for water, which is pure.", "Against eight measured equilibria, ωB97M-V's net reactions are 28 kJ/mol (109%) too favourable for the four in which HF replaces a borate's OH, and 6 (47%) off on average for the rest."], "members": [{"member": "Si(SiH₃)₂F–H", "ωB97M-V": -436.0, "PBE0-D3(BJ)": -426.4, "r²SCAN-D4": -422.7, "LC-ωPBE-D3(BJ)": -437.2, "CCSD(T)": -444.0, "ωB97M-V in C-PCM": -431.6}, {"member": "Si(GeH₃)₂F–H", "ωB97M-V": -438.0, "PBE0-D3(BJ)": -428.2, "r²SCAN-D4": -424.7, "LC-ωPBE-D3(BJ)": -439.1, "CCSD(T)": -445.8, "ωB97M-V in C-PCM": -433.8}, {"member": "Ge(SiH₃)₂F–H", "ωB97M-V": -375.6, "PBE0-D3(BJ)": -367.9, "r²SCAN-D4": -363.9, "LC-ωPBE-D3(BJ)": -376.4, "CCSD(T)": -382.8, "ωB97M-V in C-PCM": -369.2}, {"member": "Ge(GeH₃)₂F–H", "ωB97M-V": -379.3, "PBE0-D3(BJ)": -371.6, "r²SCAN-D4": -367.6, "LC-ωPBE-D3(BJ)": -380.1, "CCSD(T)": -386.2, "ωB97M-V in C-PCM": -370.1}], "agreement": {"margin": 4.0, "all methods": {"on_each_member's_sign": {"agree": 4, "disagree": 0}, "on_each_pair's_order": {"agree": 4, "disagree": 0, "too_close_to_tell": 2}}, "PBE0-D3(BJ) against ωB97M-V": {"on_each_member's_sign": {"agree": 4, "disagree": 0}, "on_each_pair's_order": {"agree": 4, "disagree": 0, "too_close_to_tell": 2}, "mean_difference": 8.7, "mean_absolute_difference_as_percent_of_the_mean_size": 2.1, "mean_absolute_difference_in_changes_between_members_as_percent_of_their_mean_size": 3.4}, "r²SCAN-D4 against ωB97M-V": {"on_each_member's_sign": {"agree": 4, "disagree": 0}, "on_each_pair's_order": {"agree": 4, "disagree": 0, "too_close_to_tell": 2}, "mean_difference": 12.5, "mean_absolute_difference_as_percent_of_the_mean_size": 3.1, "mean_absolute_difference_in_changes_between_members_as_percent_of_their_mean_size": 2.6}, "LC-ωPBE-D3(BJ) against ωB97M-V": {"on_each_member's_sign": {"agree": 4, "disagree": 0}, "on_each_pair's_order": {"agree": 4, "disagree": 0, "too_close_to_tell": 2}, "mean_difference": -0.975, "mean_absolute_difference_as_percent_of_the_mean_size": 0.2, "mean_absolute_difference_in_changes_between_members_as_percent_of_their_mean_size": 0.6}, "CCSD(T) against ωB97M-V": {"on_each_member's_sign": {"agree": 4, "disagree": 0}, "on_each_pair's_order": {"agree": 4, "disagree": 0, "too_close_to_tell": 2}, "mean_difference": -7.47, "mean_absolute_difference_as_percent_of_the_mean_size": 1.8, "mean_absolute_difference_in_changes_between_members_as_percent_of_their_mean_size": 1.6}, "ωB97M-V in C-PCM against ωB97M-V": {"on_each_member's_sign": {"agree": 4, "disagree": 0}, "on_each_pair's_order": {"agree": 4, "disagree": 0, "too_close_to_tell": 2}, "mean_difference": 6.05, "mean_absolute_difference_as_percent_of_the_mean_size": 1.5, "mean_absolute_difference_in_changes_between_members_as_percent_of_their_mean_size": 7.0}}}]}